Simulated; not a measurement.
{"formula": "GaSiF5", "space_group": "Immm", "property": "orbital make-up of the electronic states", "method": {"name": "r²SCAN, with Löwdin's projections of the states", "program": "our DFT code", "known_error": "In our tests on 61 crystals, our DFT code and VASP agreed within 0.05 eV on a centre and 1 point on a share nine times in ten, but another choice of orbitals often changes a share by 10 to 60% of itself, and typically moves a centre by 0.1 eV, or by 0.3 for an early metal's d and 0.7 for a metal's p."}, "notes": ["Our DFT code projects the states on free atoms' orbitals, made orthogonal by Löwdin's method, and our own script averages over energy, so counts and shares are approximate.", "A shell's centre is the mean energy of the middle 80% of its filled states, over all its element's atoms, and its marks are the means around their 10% and 90% points. Its count includes its share of the bonds, so a formally empty shell has one too.", "What a shell has below the lowest energy that is counted, as in the 2s bands of N, O and F, is left out, so its count can be short.", "Energies are from the valence-band top, and states are counted down to −12 eV, or −17 for Ga 4s. A shell may have gaps between its marks, so its centre is a mean and needn't be a level. Weight in a distant band can pull a mark far out, and the centre too.", "The shares of the highest filled and the lowest empty state are means over any states that are degenerate with them. Those within 0.3 eV can differ, since a flatter band nearby can outweigh that state.", "The rest of the states lies in shells that aren't named, such as most elements' outer s, or in no orbital, as between the atoms.", "The remaining notes are on the crystal's structure and ground state.", "The gap of a halide in r²SCAN is typically 25 to 35% too narrow, by our tests."], "structure": {"cell": {"a": 3.575, "b": 7.304, "c": 8.301}, "sites": [["Ga", "2a", 0, 0, 0], ["Si", "2c", 0.5, 0.5, 0], ["F", "2d", 0.5, 0, 0.5], ["F", "4h", 0, 0.2283, 0.5], ["F", "4i", 0, 0, 0.3013]], "relaxed_in": "r²SCAN", "starting_structure": "a calculated one from the Alexandria database"}, "values": {"filled_shells": {"Ga 4s": {"electrons_per_atom": 1.9, "centre_eV": -1.23, "lower_mark_eV": -5.5, "upper_mark_eV": -0.1}, "Ga 4p": {"electrons_per_atom": 0.4, "centre_eV": -4.46, "lower_mark_eV": -6.6, "upper_mark_eV": -1.4}, "Si 3p": {"electrons_per_atom": 0.7, "centre_eV": -6.56, "lower_mark_eV": -9.1, "upper_mark_eV": -3.7}, "F 2p": {"electrons_per_atom": 5.6, "centre_eV": -4.22, "lower_mark_eV": -7.0, "upper_mark_eV": -2.5}}, "shares_within_0.3_eV_of_the_valence_band_top_percent": {"Ga 4s": 76, "F 2p": 20, "Ga 4p": 2, "Si 3p": 1, "the rest": 2}, "shares_within_0.3_eV_of_the_conduction_band_bottom_percent": {"Ga 4p": 86, "F 2p": 5, "Ga 4s": 1, "Si 3p": 1, "the rest": 7}, "shares_of_the_highest_filled_state_percent": {"Ga 4s": 77, "F 2p": 21, "the rest": 2}, "shares_of_the_lowest_empty_state_percent": {"Ga 4p": 86, "F 2p": 6, "the rest": 8}}, "ground_state": {"method": "r²SCAN", "program": "our DFT code", "energy_above_hull_meV_per_atom": 131, "magnetic_order": "none"}, "run_times": {"this_property": ["Our DFT code, r²SCAN single point with density of states (7 atoms, 8×8×8 k-mesh, 17×17×17 k-mesh for the density of states): 14 s on 16 vCPUs (AMD EPYC)."]}}